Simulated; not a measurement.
{"formula": "BaV2F8", "space_group": "C2/m", "property": "band gap", "method": {"name": "HSE06, without phonons or spin–orbit coupling", "program": "dft", "known_error": "In our tests on 44 magnetic insulators of 3d metals, HSE06 missed the measured gap, mostly an edge of absorption, by 0.7 eV on average, and was usually too wide."}, "notes": ["Whether the gap is direct is judged in the zone of the magnetic cell, which is twice as large as the crystal's primitive cell and folds its bands.", "Excitations within a partly filled d shell can absorb light far below this gap.", "The remaining notes are on the crystal's structure and ground state.", "r²SCAN+U can choose the wrong magnetic order, or give one to a crystal that really has none.", "With a U, an order of the d orbitals can distort a crystal far more than it really does."], "structure": {"cell": {"a": 9.157, "b": 8.989, "c": 3.964, "beta": 114.57}, "sites": [["Ba", "2a", 0, 0, 0], ["V", "4h", 0, 0.3275, 0.5], ["F", "4g", 0, 0.3195, 0], ["F", "4i", 0.3494, 0, 0.3429], ["F", "8j", 0.1496, 0.1698, 0.6453]], "relaxed_in": "r²SCAN+U (U = 1 eV on V)", "starting_structure": "a calculated one from the Alexandria database"}, "values": {"band_gap_eV": 3.59, "gap_type": "direct", "least_direct_gap_eV": 3.59, "sizes_of_the_largest_moments_within_atomic_spheres_μB": {"V": 1.51}}, "ground_state": {"method": "r²SCAN+U", "program": "dft", "energy_above_hull_meV_per_atom": 64, "band_gap_eV": 1.8, "magnetic_order": "antiferromagnetic"}, "notes_on_the_results": {"notes": ["The remaining notes are on the crystal's structure and ground state.", "The crystal's relaxation began in space group Immm with 11 atoms in the primitive cell, and didn't keep that symmetry."]}, "run_times": {"this_property": ["HSE06 single point with band energies (22 atoms, 45 k-points, bands at 7 k-points, spin-polarised): 1.9 min on 16 vCPUs (AMD EPYC)."]}}